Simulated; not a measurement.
{"formula": "TiVRu", "space_group": "Cmcm", "property": "relaxed structure and formation energy", "method": {"name": "r²SCAN", "program": "dft", "known_error": "On alloys and other crystals with few anions or none in our tests, it missed measured formation enthalpies by 0.05 eV per atom and volumes by 1.5% on average. Its competing phases and elements may have used any of our builds. Put on one zero, their energies agreed within 0.13 meV per atom in nine of ten, but about one magnetic run in fifty ended in another state."}, "notes": ["A learned potential took the relaxation's first steps, and DFT finished it. No distortion of lower symmetry was looked for, except any that an order of spins or orbitals brings, so the crystal may be unstable against one.", "The hull is built from a list of measured and predicted phases of these elements, in the same method. Most of those were relaxed by a learned potential and then loosely by DFT, which in a few left the potential's cell as it was.", "In our tests the cohesive energies of 22 transition metals missed by 0.4 eV per atom on average, and a compound carries its elements' errors in proportion.", "The states at the Fermi level are averaged over about 0.1 eV.", "The formation energy is relative to ω-Ti (lower in r²SCAN than its usual form), bcc V and hcp Ru.", "Our list of phases has no other structure of this formula, so none was compared."], "values": {"formation_energy_eV_per_atom": -0.486, "energy_above_hull_meV_per_atom": 73, "cohesive_energy_eV_per_atom": 5.7, "band_gap_eV": 0.0, "states_at_fermi_level_per_eV_per_atom": 0.41, "unenhanced_sommerfeld_coefficient_mJ_per_K2_per_mol_of_atoms": 0.96, "density_g_per_cm3": 7.86, "volume_Å3_per_atom": 14.08, "magnetic_order": "none", "dimensions_of_bonding": 3, "is_polar": false, "nearest_neighbours_Å": {"Ti–Ru": 2.59, "V–Ru": 2.63}, "neighbours": {"Ti": "5 Ru (2 at 2.59, 2 at 2.61 and 1 at 3.17 Å), 7 V (2 at 2.68, 4 at 3.01 and 1 at 3.04 Å) and 2 Ti at 2.71 Å", "V": "5 Ru (4 at 2.63 and 1 at 3.13 Å), 2 V at 2.64 Å and 7 Ti (2 at 2.68, 4 at 3.01 and 1 at 3.04 Å)", "Ru": "5 Ti (2 at 2.59, 2 at 2.61 and 1 at 3.17 Å), 5 V (4 at 2.63 and 1 at 3.13 Å) and 4 Ru at 3.01 Å"}, "lowest_mixture_of_other_formulas": [{"formula": "TiRu", "space_group": "Pm-3m", "share_of_atoms": 0.667, "formation_energy_eV_per_atom": -0.839, "structure_is_from": "the Materials Project"}, {"formula": "V", "share_of_atoms": 0.333}], "energy_above_that_mixture_meV_per_atom": 73}, "structure": {"cell": {"a": 4.263, "b": 9.334, "c": 4.247}, "sites": [["Ti", "4c", 0, 0.0903, 0.25], ["V", "4c", 0, 0.4156, 0.25], ["Ru", "4c", 0, 0.7512, 0.25]], "relaxed_in": "r²SCAN", "before_relaxation": {"source": "a calculated one from the Alexandria database", "space_group": "Cmcm", "cell": {"a": 4.283, "b": 9.362, "c": 4.282}, "sites": [["Ti", "4c", 0, 0.0894, 0.25], ["V", "4c", 0, 0.4163, 0.25], ["Ru", "4c", 0, 0.751, 0.25]]}}, "notes_on_the_results": {"notes": ["No lower state came from starting with parallel or opposed spins."]}, "run_times": {"relaxation_and_ground_state": ["The learned potential PET-OMat, first guess at the structure, which DFT may not use (6 atoms): 9 s on 4 vCPUs (Intel Xeon).", "r²SCAN single point, 10 runs: from 4 s (6 atoms, 420 k-points, light settings) to 17 s (12 atoms, 210 k-points, spin-polarised, light settings) on 4 vCPUs (AMD EPYC), summing to 96 s.", "r²SCAN single point, 2 runs (12 atoms, 224 k-points, spin-polarised, light settings): 20 to 21 s each on 16 vCPUs (Intel Xeon).", "r²SCAN relaxation (6 atoms, 432 k-points, 6 steps): 12 s on 4 vCPUs (AMD EPYC).", "r²SCAN single point with band energies (6 atoms, 640 k-points, bands at 418 k-points): 11 s on 16 vCPUs (Intel Xeon).", "Together these used 22 vCPU-minutes."]}}